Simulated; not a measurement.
{"formula": "CsErP4O12", "space_group": "P2_1/c", "property": "orbital make-up of the electronic states", "method": {"name": "r²SCAN, with Löwdin's projections of the states", "program": "our DFT code", "known_error": "In our tests on 61 crystals, our DFT code and VASP agreed within 0.05 eV on a centre and 1 point on a share nine times in ten, but another choice of orbitals often changes a share by 10 to 60% of itself, and typically moves a centre by 0.1 eV, or by 0.3 for an early metal's d and 0.7 for a metal's p."}, "notes": ["Our DFT code projects the states on free atoms' orbitals, made orthogonal by Löwdin's method, and our own script averages over energy, so counts and shares are approximate.", "A shell's centre is the mean energy of the middle 80% of its filled states, over all its element's atoms, and its marks are the means around their 10% and 90% points. Its count includes its share of the bonds, so a formally empty shell has one too.", "What a shell has below the lowest energy that is counted, as in the 2s bands of N, O and F, is left out, so its count can be short.", "Energies are from the valence-band top, and states are counted down to −12 eV, or −17 for Cs 5p. A shell may have gaps between its marks, so its centre is a mean and needn't be a level. Weight in a distant band can pull a mark far out, and the centre too.", "The shares of the highest filled and the lowest empty state are means over any states that are degenerate with them. Those within 0.3 eV can differ, since a flatter band nearby can outweigh that state.", "The empty d shell of Cs isn't projected on, so the other atoms' shares take in part of that weight.", "The d shell of Er is wide enough to take in part of the neighbours' states, so its weight in the filled states can be too high.", "These states are calculated without spin–orbit coupling, which would split Cs 5p.", "The remaining notes are on the crystal's structure and ground state.", "Er is calculated as trivalent, with its 4f electrons held in the core, so their moment and levels are left out. Its PAW file is pslibrary's, regenerated with an added f projector that was set by agreement with VASP.", "The gap in r²SCAN is usually too narrow, but the 4f levels that are left out, above all Pr's and Tb's, can really lie inside a wide gap, and make the real one narrower still."], "caution": "Some of these results are doubtful; see the notes after them.", "structure": {"cell": {"a": 10.209, "b": 8.83, "c": 12.809, "beta": 123.39}, "sites": [["Cs", "4e", 0.2178, 0.0642, 0.0408], ["Er", "4e", 0.3161, 0.7267, 0.8191], ["P", "4e", 0.0302, 0.0264, 0.2876], ["P", "4e", 0.1995, 0.6117, 0.0277], ["P", "4e", 0.3305, 0.1724, 0.3715], ["P", "4e", 0.391, 0.0905, 0.7437], ["O", "4e", 0.0402, 0.5472, 0.907], ["O", "4e", 0.0799, 0.5852, 0.7281], ["O", "4e", 0.1274, 0.5956, 0.2934], ["O", "4e", 0.1603, 0.1583, 0.3509], ["O", "4e", 0.1633, 0.7137, 0.1012], ["O", "4e", 0.2707, 0.0463, 0.6003], ["O", "4e", 0.2835, 0.2078, 0.7609], ["O", "4e", 0.2964, 0.6728, 0.9834], ["O", "4e", 0.3748, 0.0277, 0.3396], ["O", "4e", 0.4238, 0.5442, 0.3242], ["O", "4e", 0.4346, 0.2445, 0.4955], ["O", "4e", 0.4757, 0.6758, 0.7437]], "relaxed_in": "r²SCAN", "starting_structure": "a calculated one from the Materials Project"}, "values": {"filled_shells": {"Cs 5p": {"electrons_per_atom": 6.0, "centre_eV": -5.37, "lower_mark_eV": -5.9, "upper_mark_eV": -3.9}, "Er 5d": {"electrons_per_atom": 1.1, "centre_eV": -3.55, "lower_mark_eV": -5.8, "upper_mark_eV": -1.0}, "P 3p": {"electrons_per_atom": 1.1, "centre_eV": -5.45, "lower_mark_eV": -9.8, "upper_mark_eV": -1.7}, "O 2p": {"electrons_per_atom": 5.0, "centre_eV": -2.69, "lower_mark_eV": -6.9, "upper_mark_eV": -0.4}}, "shares_within_0.3_eV_of_the_valence_band_top_percent": {"O 2p": 97, "P 3p": 1, "the rest": 2}, "shares_within_0.3_eV_of_the_conduction_band_bottom_percent": {"Er 5d": 6, "O 2p": 5, "P 3p": 2, "the rest": 87}, "shares_of_the_highest_filled_state_percent": {"O 2p": 97, "P 3p": 1, "the rest": 2}, "shares_of_the_lowest_empty_state_percent": {"Er 5d": 4, "O 2p": 4, "P 3p": 1, "the rest": 91}}, "ground_state": {"method": "r²SCAN", "program": "our DFT code", "energy_above_hull_meV_per_atom": 0, "magnetic_order_without_4f_moments": "none"}, "notes_on_the_results": {"notes": ["Cs 5p nowhere holds most of the states, so it has no band of its own.", "The rest of the states lies in shells that aren't named, such as most elements' outer s, or in no orbital, as between the atoms. At the conduction-band bottom it is so large that the named shells are a poor description. Most metals' empty p shells aren't projected on, so their neighbours' counts and shares take in part of that weight."]}, "run_times": {"this_property": ["Our DFT code, r²SCAN single point with density of states (72 atoms, 3×3×3 k-mesh, 252-point k-mesh for the density of states): 7.4 min on 16 vCPUs (AMD EPYC)."]}}